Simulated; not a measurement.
{"formula": "CdIn2GeAs4", "space_group": "I-42m", "property": "point defect", "of": {"defect": "Y on Cd's site"}, "method": {"name": "HSE06 supercell at one k-point, with the atoms held where r²SCAN+rVV10 left them after a search in PBEsol, and corrected for its size", "program": "VASP 6.6.1, with our DFT code for the band gap and the permittivities, and pydefect 0.10.1 for the correction", "known_error": "Twenty donors' levels were 0.13 eV from measured ones on average, but the eight deeper than 0.1 eV were 0.3 off and the worst 1.2."}, "notes": ["Charges from +1 to −1 were calculated, in a supercell of 48 atoms whose images lie 11.2 Å apart. There, at one mean-value k-point, away from Γ, VASP relaxed nine defect structures with PBEsol, and then, with r²SCAN+rVV10, the best at each charge that the defect held. A relaxation stops, often at its first step in the second functional, once it is predicted to gain under 4 meV more in the first or 8 meV in the second, and that gain is counted. One that runs out of steps may have up to 50 meV left. The size correction (after Kumagai and Oba) uses a static permittivity of 15.4 to 15.5 by axis, from our DFT code's perturbation theory with r²SCAN. That functional gives this crystal a direct gap of only 0.16 eV, so the permittivity is a rough one, from a coarse k-mesh that avoids the points of high symmetry.", "A shallow level's depth isn't the hybrid's own, since the model takes its mass and permittivity from the study in r²SCAN."], "caution": "Some of these results are doubtful; see the notes after them.", "values": {"host_band_gap_eV": 0.47, "stable_charges": [1, 0], "transition_levels": [{"charges": "+1/0", "above_valence_band_eV": 0.47, "below_conduction_band_eV": 0.0, "kind": "shallow donor"}]}, "structure": {"cell": {"a": 6.024, "c": 11.69}, "sites": [["Cd", "2a", 0, 0, 0], ["In", "4d", 0, 0.5, 0.25], ["Ge", "2b", 0, 0, 0.5], ["As", "8i", 0.235, 0.235, 0.3811]], "relaxed_in": "r²SCAN+rVV10", "starting_structure": "a calculated one from the Alexandria database"}, "ground_state": {"method": "r²SCAN+rVV10", "program": "our DFT code", "energy_above_hull_meV_per_atom": 6, "magnetic_order": "none"}, "notes_on_the_results": {"notes": ["VASP then ran HSE06 on two of the defect's structures and on the perfect cell, with the atoms held. Those are the states that were stable in r²SCAN or might become so, and the hybrid hasn't tested any other charge. The valence-band top is the perfect cell's highest level, moved by r²SCAN's step from its k-point to the true top, and the gap of 0.5 eV is HSE06's by our DFT code.", "As the Fermi level rises through the gap, the defect's charge goes from +1 to 0. (+1/0) is shallow: no deeper state of its electron was found, and a hydrogen-like model with a calculated band mass of 0.051 free-electron masses binds it by under 0.01 eV. No negative state was found to be stable in the gap.", "Counting from the valence-band top, the study from r²SCAN+rVV10's energies, in the same gap, has (+1/0) shallow, under 0.01 eV from the conduction-band bottom by a hydrogen-like model.", "At a charge of +1, it has 4 As at 2.77 Å, where Cd had 4 As at 2.65 Å.", "At a charge of −1 the extra electrons spread widely from each of the search's usual starting structures that settled in PBEsol, whose conduction band lies too low. So three distorted starting structures were relaxed again at a k-point where that band lies 0.34 eV higher. The lowest structure that kept those electrons localised gave no such state back at the usual k-point, with its atoms held. A DX centre isn't ruled out.", "With so narrow a gap in r²SCAN the bands are far from parabolic, so the band mass is rough, and so is a shallow level's depth. Only the nearest neighbours are listed, so longer bonds may be left out.", "The remaining notes are on the crystal's structure and ground state.", "In r²SCAN+rVV10, a gap as narrow as this crystal's is often half the real one, or less."]}, "run_times": {"this_property": ["Our DFT code, r²SCAN single point, 2 runs (8 atoms): 11 s (75 k-points) and 14 s (200 k-points) on 4 vCPUs (AMD EPYC).", "Our DFT code, r²SCAN single point with band energies, 5 runs (8 atoms, 5×5×5 k-mesh): from 8 s (bands at 4 k-points) to 22 s (bands at 70 k-points) on 4 vCPUs (AMD EPYC), summing to 64 s.", "Our DFT code, HSE06 single point (8 atoms, 75 k-points): 41 s on 16 vCPUs (AMD EPYC).", "Our DFT code, HSE06 single point with band energies (8 atoms, 75 k-points, bands at 3 k-points): 69 s on 16 vCPUs (AMD EPYC).", "Our DFT code, r²SCAN DFPT permittivity and Born charges with their ground state (8 atoms, 75 k-points): 11 min on 4 vCPUs (AMD EPYC).", "Our DFT code, r²SCAN DFPT Γ-point phonons with their ground state (8 atoms, 75 k-points): 10 min on 16 vCPUs (AMD EPYC).", "pydefect, finite-size charge corrections, 11 runs: 2 s each on 4 vCPUs, summing to 22 s.", "Its runs, timed or not, include those on the perfect crystal, and the semilocal search for the defect's structures."]}}